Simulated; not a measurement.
{"formula": "C10H8N6Se2Zn", "space_group": "Cmce", "property": "spin–orbit splittings at the band edges", "method": {"name": "r²SCAN with spin–orbit coupling", "program": "dft", "known_error": "In our tests on 11 semiconductors with no atom heavier than tellurium, r²SCAN's split-off energies were typically 5% under the measured ones (in Carrier and Wei, arXiv:cond-mat/0403409), while its gaps are usually too narrow, and its spin splittings have had only one test against measurement (Sakano et al., arXiv:1205.3005)."}, "notes": ["The bands, and so the gap, were made self-consistent with spin–orbit coupling, with no atom moved.", "The crystal has an inversion, which with time reversal keeps every level twofold, so no band's spins are split.", "Coordinates of k are in the reciprocal axes of the conventional cell.", "The remaining notes are on the crystal's structure and ground state.", "The gap in r²SCAN+rVV10 is typically 20 to 30% too narrow, by our tests."], "values": {"r²SCAN_gap_without_the_coupling_eV": 2.24, "r²SCAN_gap_with_the_coupling_eV": 2.18, "valence_top_at": "zone-boundary point k = (0, 0, 0.5)", "conduction_bottom_at": "Γ", "valence_spin_splitting_meV": 0, "valence_spin_splitting_coefficient_α_eV_Å": 0, "conduction_spin_splitting_meV": 0, "conduction_spin_splitting_coefficient_α_eV_Å": 0}, "structure": {"cell": {"a": 9.405, "b": 15.651, "c": 8.78}, "sites": [["Zn", "4a", 0, 0, 0], ["C", "8e", 0.25, 0.0254, 0.25], ["C", "8e", 0.25, 0.1962, 0.25], ["C", "8f", 0, 0.1194, 0.7293], ["C", "16g", 0.1728, 0.15, 0.1445], ["N", "8f", 0, 0.1021, 0.86], ["N", "16g", 0.1672, 0.0645, 0.1482], ["H", "8e", 0.25, 0.2654, 0.25], ["H", "8e", 0.25, 0.4563, 0.25], ["H", "16g", 0.1129, 0.1814, 0.0553], ["Se", "8f", 0, 0.1435, 0.5339]], "relaxed_in": "r²SCAN+rVV10", "starting_structure": "a measured one from the Crystallography Open Database"}, "ground_state": {"method": "r²SCAN+rVV10", "program": "dft", "energy_above_hull_meV_per_atom": 270, "magnetic_order": "none"}, "notes_on_the_results": {"notes": ["Without the coupling, neither edge is a threefold level that lies clear of the other bands, so no split-off energy is given.", "The remaining notes are on the crystal's structure and ground state.", "Its volume ends 6% smaller and its cell's b ends 6% shorter than in the measured structure from which it began. The calculation leaves out thermal and zero-point expansion."]}, "run_times": {"this_property": ["r²SCAN single point (54 atoms, 16 k-points): 18 s on 4 vCPUs (AMD EPYC).", "r²SCAN single point (54 atoms, 72 k-points): 13 s on 16 vCPUs (AMD EPYC).", "r²SCAN single point with band energies, 2 runs (54 atoms, 16 k-points): 17 s (bands at 47 k-points) and 19 s (bands at 59 k-points) on 16 vCPUs (AMD EPYC).", "r²SCAN+SOC single point with band energies (54 atoms, 16 k-points, with a search for the band edges over many further k-points): 29 s on 16 vCPUs (AMD EPYC).", "Together these used 22 vCPU-minutes."]}}